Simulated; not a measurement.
{"formula": "ScUZr2N4", "space_group": "P2/m", "property": "magnetic ground state among collinear orders", "method": {"name": "r²SCAN", "program": "dft", "known_error": "On compounds of Ce, Yb and the actinides in our tests, it told rightly whether a magnet has a net moment or is an antiferromagnet in 29 of 41, and gave moments to 30 of 43 that have no magnetic order. Its competing phases and elements may have used any of our builds. Put on one zero, their energies agreed within 0.13 meV per atom in nine of ten, but about one magnetic run in fifty ended in another state."}, "notes": ["The moments are spins alone, and a site's is that within a sphere whose radius is about 0.4 of its atom's shortest bond.", "A label such as N1 counts that element's sites, in the structure's order.", "The values with spin–orbit coupling rest on a further run, with no atom moved and the spins started along c. All the others leave it out. A small change in an actinide's spin doesn't show that the coupling matters little.", "A partly filled 5f shell has several states in r²SCAN, and a calculation can end in one that is up to 0.1 eV per atom above the lowest, with another gap and another ranking of the magnetic orders. In our tests, r²SCAN's volumes for metals with moments on uranium ran from 4% too small to 7% too large. In our tests against measurement, r²SCAN bound U₂N₃ too strongly, by 0.12 to 0.15 eV per atom, though it had UN's formation energy right.", "The moments on uranium are the spins alone, without the orbital moment, which opposes the spin and is usually as large or larger. The real moments on uranium, and their order, may be quite different, and in many such metals they vanish.", "The fillings of the 5f orbitals in these states weren't compared, so some of the difference between them may not be a coupling of the spins.", "DFT can miss strong correlation in the 5f bands of uranium, so the real states at the Fermi level may be quite different.", "r²SCAN can give a metal moments that are too large, or that the real one lacks, and can choose the wrong order."], "caution": "Some of these results are doubtful; see the notes after them.", "structure": {"cell": {"a": 5.658, "b": 3.282, "c": 5.706, "beta": 108.79}, "sites": [["Sc", "1a", 0, 0, 0], ["U", "1f", 0, 0.5, 0.5], ["Zr", "1e", 0.5, 0.5, 0], ["Zr", "1g", 0.5, 0, 0.5], ["N", "2m", 0.2559, 0, 0.7631], ["N", "2n", 0.2485, 0.5, 0.247]], "relaxed_in": "r²SCAN", "starting_structure": "a calculated one from the Alexandria database"}, "values": {"magnetic_order": "antiferromagnetic", "kind_of_order_is_decided_in_this_method": true, "net_moment_μB_per_formula_unit": 0.0, "site_moments_μB": {"Sc": [0.04, -0.04], "U": [1.2, -1.2], "N1": [0.05, -0.05], "N2": [0.03, -0.03]}, "with_spin_orbit": {"sizes_of_spin_moments_μB": {"U": 1.0}}, "without_it_on_the_same_k_points": {"sizes_of_spin_moments_μB": {"U": 1.2}}, "list_of_orders": [{"order": "the ground state's order (spins opposed in none of the U–U pairs at 3.28 Å, all at 5.66 Å and none at 5.70 Å)", "energy_meV_per_magnetic_atom": -27}, {"order": "parallel spins", "energy_meV_per_magnetic_atom": 0}, {"order": "spins opposed in none of the U–U pairs at 3.28 Å, all at 5.66 Å and all at 5.70 Å (0.9 μB on U)", "energy_meV_per_magnetic_atom": 7.8}, {"order": "spins opposed in none of the U–U pairs at 3.28 Å, none at 5.66 Å and all at 5.70 Å", "energy_meV_per_magnetic_atom": 8.4}, {"order": "spins opposed in all of the U–U pairs at 3.28 Å, all at 5.66 Å and none at 5.70 Å (0.9 μB on U)", "energy_meV_per_magnetic_atom": 75}]}, "ground_state": {"method": "r²SCAN", "program": "dft", "energy_above_hull_meV_per_atom": 40}, "notes_on_the_results": {"notes": ["By their coarse meshes of k-points, the list's energies can be several meV off.", "Spins are parallel out to 3.28 Å, and opposed in all of the U–U pairs at 5.66 Å and in none at 5.71 Å. The spins form alternating (100) layers, 5.4 Å apart.", "This is the lowest state found from ten collinear starts. The list's distances and energies, per U, are from rougher runs with fewer k-points, on the structure relaxed from parallel spins. With the two compared states relaxed and with the full k-points, this state lies 28 meV per U below parallel spins. The list leaves out further states, from +38 up.", "Spin–orbit coupling takes the ground state's density of states at the Fermi level from 0.28 to 0.36 per eV per atom."]}}